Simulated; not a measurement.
{"formula": "AgCuCdGeSe4", "space_group": "I-4", "property": "point defect", "of": {"defect": "In on Cd's site"}, "method": {"name": "HSE06 supercell at one k-point, with the atoms held where r²SCAN+rVV10 left them after a search in PBEsol, and corrected for its size", "program": "VASP 6.6.1, with our DFT code for the band gap and the permittivities, and pydefect 0.10.1 for the correction", "known_error": "Twenty donors' levels were 0.13 eV from measured ones on average, but the eight deeper than 0.1 eV were 0.3 off and the worst 1.2."}, "notes": ["A shallow level's depth isn't the hybrid's own, since the model takes its mass and permittivity from the study in r²SCAN.", "The remaining notes are on the crystal's structure and ground state.", "r²SCAN+rVV10 puts Cu's and Ag's filled d levels too high, so such a compound's gap is typically 0.6 to 1.1 eV too narrow, and can close."], "caution": "Some of these results are doubtful; see the notes after them.", "structure": {"cell": {"a": 5.863, "c": 11.303}, "sites": [["Ag", "2a", 0, 0, 0], ["Cu", "2b", 0, 0, 0.5], ["Cd", "2c", 0, 0.5, 0.25], ["Ge", "2d", 0, 0.5, 0.75], ["Se", "8g", 0.2134, 0.2544, 0.6222]], "relaxed_in": "r²SCAN+rVV10", "starting_structure": "a calculated one from the Open Quantum Materials Database"}, "values": {"host_band_gap_eV": 0.81, "stable_charges": [1, 0], "transition_levels": [{"charges": "+1/0", "above_valence_band_eV": 0.81, "below_conduction_band_eV": 0.0, "kind": "shallow donor"}]}, "ground_state": {"method": "r²SCAN+rVV10", "program": "our DFT code", "energy_above_hull_meV_per_atom": 13, "magnetic_order": "none"}, "notes_on_the_results": {"notes": ["Charges from +1 to −1 were calculated, in a supercell of 48 atoms whose images lie 10.9 Å apart. There, at one mean-value k-point, away from Γ, VASP relaxed ten defect structures with PBEsol, and then, with r²SCAN+rVV10, the best at each charge that the defect held. A relaxation stops, often at its first step in the second functional, once it is predicted to gain under 4 meV more in the first or 8 meV in the second, and that gain is counted. One that runs out of steps may have up to 50 meV left. The size correction (after Kumagai and Oba) uses a static permittivity of 11.8 to 12.9 by axis, from our DFT code's perturbation theory with r²SCAN. That functional gives this crystal a direct gap of only 0.16 eV, so the permittivity is a rough one, from a coarse k-mesh that avoids the points of high symmetry.", "VASP then ran HSE06 on two of the defect's structures and on the perfect cell, with the atoms held. Those are the states that were stable in r²SCAN or might become so, and the hybrid hasn't tested any other charge. The valence-band top is the perfect cell's highest level, moved by r²SCAN's step from its k-point to the true top, and the gap of 0.8 eV is HSE06's by our DFT code.", "As the Fermi level rises through the gap, the defect's charge goes from +1 to 0. (+1/0) is shallow: no deeper state of its electron was found, and a hydrogen-like model with a calculated band mass of 0.081 free-electron masses binds it by under 0.01 eV. No negative state was found to be stable in the gap.", "Counting from the valence-band top, the study from r²SCAN+rVV10's energies, in the same gap, has (+1/0) shallow, under 0.01 eV from the conduction-band bottom by a hydrogen-like model.", "At a charge of +1, it has 4 Se at 2.63 Å, where Cd had 4 Se at 2.67 Å.", "With so narrow a gap in r²SCAN the bands are far from parabolic, so the band mass is rough, and so is a shallow level's depth. Only the nearest neighbours are listed, so longer bonds may be left out."]}, "run_times": {"this_property": ["Our DFT code, r²SCAN single point, 2 runs (8 atoms): 11 s (4×4×4 k-mesh) and 22 s (200 k-points) on 4 vCPUs (AMD EPYC).", "Our DFT code, r²SCAN single point with band energies, 3 runs (8 atoms): from 16 s (128 k-points, bands at 3 k-points) to 35 s (128 k-points, bands at 97 k-points) on 4 vCPUs (AMD EPYC), summing to 67 s.", "Our DFT code, HSE06 single point with band energies, 2 runs (8 atoms, 75 k-points): 71 s (bands at 3 k-points) and 2.5 min (bands at 1 k-point) on 16 vCPUs.", "Our DFT code, HSE06 single point (8 atoms, 75 k-points): 42 s on 16 vCPUs (AMD EPYC).", "Our DFT code, r²SCAN DFPT permittivity and Born charges with their ground state (8 atoms, 4×4×4 k-mesh): 3.6 min on 16 vCPUs (AMD EPYC).", "Our DFT code, r²SCAN DFPT Γ-point phonons with their ground state (8 atoms, 4×4×4 k-mesh): 11 min on 16 vCPUs (AMD EPYC).", "pydefect, finite-size charge corrections, 10 runs: 2 to 3 s each on 4 vCPUs, summing to 24 s.", "Its runs, timed or not, include those on the perfect crystal, and the semilocal search for the defect's structures."]}}